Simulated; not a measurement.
{"formula": "CsNaPb2I6", "space_group": "R3", "property": "orbital make-up of the electronic states", "method": {"name": "r²SCAN+rVV10, with Löwdin's projections of the states", "program": "our DFT code", "known_error": "In our tests on 61 crystals, our DFT code and VASP agreed within 0.05 eV on a centre and 1 point on a share nine times in ten, but another choice of orbitals often changes a share by 10 to 60% of itself, and typically moves a centre by 0.1 eV, or by 0.3 for an early metal's d and 0.7 for a metal's p."}, "notes": ["Our DFT code projects the states on free atoms' orbitals, made orthogonal by Löwdin's method, and our own script averages over energy, so counts and shares are approximate.", "A shell's centre is the mean energy of the middle 80% of its filled states, over all its element's atoms, and its marks are the means around their 10% and 90% points. Its count includes its share of the bonds, so a formally empty shell has one too.", "Energies are from the valence-band top, and states are counted down to −17 eV. A shell may have gaps between its marks, so its centre is a mean and needn't be a level. Weight in a distant band can pull a mark far out, and the centre too.", "The shares of the highest filled and the lowest empty state are means over any states that are degenerate with them. Those within 0.3 eV can differ, since a flatter band nearby can outweigh that state.", "The rest of the states lies in shells that aren't named, such as most elements' outer s, or in no orbital, as between the atoms. Most metals' empty p shells aren't projected on, so their neighbours' counts and shares take in part of that weight.", "The empty d shell of Cs isn't projected on, so the other atoms' shares take in part of that weight.", "These states are calculated without spin–orbit coupling, which would split Cs 5p, I 5p and Pb 6p.", "The remaining notes are on the crystal's structure and ground state.", "Without spin–orbit coupling, the gap in r²SCAN+rVV10 of a halide of Tl or Pb is typically about 10% too narrow.", "With spin–orbit coupling a gap in r²SCAN+rVV10 is usually too narrow, so it needn't be nearer the real one than the gap without."], "values": {"filled_shells": {"Cs 5p": {"electrons_per_atom": 6.0, "centre_eV": -7.65, "lower_mark_eV": -7.7, "upper_mark_eV": -7.6}, "Pb 6s": {"electrons_per_atom": 2.0, "centre_eV": -7.12, "lower_mark_eV": -9.2, "upper_mark_eV": -1.8}, "Pb 6p": {"electrons_per_atom": 1.6, "centre_eV": null, "lower_mark_eV": null, "upper_mark_eV": -1.6}, "I 5p": {"electrons_per_atom": 5.4, "centre_eV": -1.49, "lower_mark_eV": -2.8, "upper_mark_eV": -0.7}}, "shares_within_0.3_eV_of_the_valence_band_top_percent": {"I 5p": 76, "Pb 6s": 20, "Pb 6p": 3, "the rest": 1}, "shares_within_0.3_eV_of_the_conduction_band_bottom_percent": {"Pb 6p": 77, "I 5p": 10, "the rest": 14}, "shares_of_the_highest_filled_state_percent": {"I 5p": 76, "Pb 6s": 23, "the rest": 1}, "shares_of_the_lowest_empty_state_percent": {"Pb 6p": 82, "I 5p": 7, "the rest": 12}}, "structure": {"cell": {"a": 8.44, "c": 21.96}, "sites": [["Cs", "3a", 0, 0, 0], ["Na", "3a", 0, 0, 0.466], ["Pb", "3a", 0, 0, 0.2694], ["Pb", "3a", 0, 0, 0.7827], ["I", "9b", 0.0056, 0.3533, 0.5311], ["I", "9b", 0.0107, 0.5766, 0.0331]], "relaxed_in": "r²SCAN+rVV10", "starting_structure": "a calculated one from the Alexandria database"}, "ground_state": {"method": "r²SCAN+rVV10", "program": "our DFT code", "energy_above_hull_meV_per_atom": 62, "magnetic_order": "none"}, "notes_on_the_results": {"notes": ["Part of Pb 6p lies far down, among the s bands, which pull its lower mark down to −11.6 eV, and can pull its centre too, which comes out at −3.49 eV, so neither is given as a value.", "The highest energy at which Cs 5p holds most of the states is −7.58 eV, with no empty range between that and the next filled states."]}, "run_times": {"this_property": ["Our DFT code, r²SCAN+rVV10 single point with density of states (10 atoms, 4×4×4 k-mesh, 8×8×8 k-mesh for the density of states): 48 s on 16 vCPUs (Intel Xeon)."]}}